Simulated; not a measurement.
{"formula": "Co2NiGa", "space_group": "Cmcm", "property": "magnetic moments under pressure", "method": {"name": "r²SCAN, from cells of slightly less and more volume with the shape and atoms relaxed, at 0 K", "program": "dft", "known_error": "In our tests of r²SCAN on three strongly magnetic metals, the net moment's fall with pressure was within 12% of the measured one in two of them, but three times too small in YFe₂, and in 29 crystals whose d ln m/d ln V was 1 or more, another meta-GGA found no magnetic order in half, and typically differed by a factor of two in the rest."}, "notes": ["The remaining notes are on the crystal's structure and ground state.", "r²SCAN puts the magnetic metals Cr, Fe and Co too low in energy beside many of their compounds, so one that has been made can seem unstable, most of all where that element is among its competing phases.", "r²SCAN can give a metal moments that are too large, or that the real one lacks, and can choose the wrong order."], "caution": "Some of these results are doubtful; see the notes after them.", "values": {"log_moment_slope_with_log_volume": 0.68, "hydrostatic_bulk_modulus_GPa": 187}, "structure": {"cell": {"a": 4.886, "b": 9.06, "c": 4.113}, "sites": [["Co", "8g", 0.2491, 0.0694, 0.25], ["Ni", "4c", 0, 0.3264, 0.25], ["Ga", "4c", 0, 0.819, 0.25]], "relaxed_in": "r²SCAN", "starting_structure": "a calculated one from the Open Quantum Materials Database"}, "ground_state": {"method": "r²SCAN", "program": "dft", "energy_above_hull_meV_per_atom": 84, "magnetic_order": "antiferromagnetic"}, "notes_on_the_results": {"notes": ["With 2% less and more volume (steps of 0.02 in ln V), and the shape and atoms relaxed, in the same magnetic order, the pressure changes by +3.93 and −3.57 GPa, which is a bulk modulus of 187 GPa. Each 1% of volume changes a by 0.31%, b by 0.37% and c by 0.32%.", "The integral of the spin density's size, which is 1.05 μB per atom, changes by −1.38% when squeezed and by +1.32% when stretched, so d ln m/d ln V is 0.68.", "Its elastic constants didn't settle whether the structure is mechanically stable, and these results are for it with its symmetry kept."]}, "run_times": {"this_property": ["r²SCAN relaxation in a fixed cell, 6 runs (16 atoms, 504 k-points, spin-polarised): from 21 s to 52 s (both of those: 3 steps) on 16 vCPUs, summing to 3.7 min."]}}